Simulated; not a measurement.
{"formula": "BaWO4", "space_group": "I4_1/amd", "property": "phonon spectrum", "method": {"name": "harmonic phonons by finite displacements in r²SCAN", "program": "The DFT code for the forces and phonopy 4.13 for the interpolation, with our own scripts for the force constants and sums", "known_error": "In our tests of r²SCAN on insulators without moments, the highest optical frequency at Γ, without any longitudinal shift, was typically 1.3% from the measured one (91 crystals) and the entropy at 298 K 1.2% (62), with nine in ten within about 6 and 4%, but one soft polar mode was 30% too low."}, "notes": ["The force constants are from frozen waves at 4 distinct wavevectors, on a superlattice that is at least 13 Å across.", "The LO–TO splitting is from Born charges and ε∞ found by perturbation theory with r²SCAN.", "The sums over the modes are given whether or not the crystal survives to each temperature, and leave out anharmonicity and thermal expansion.", "An instability between the calculated wavevectors could be missed, as could a weak one to a uniform strain.", "The Debye temperature is that of a Debye spectrum with the same mean frequency, and can lie far from the usual one, which rests on the sound waves.", "The dispersion's lines are in the reciprocal axes of the conventional cell, and run from Γ up to the wave that doubles the primitive cell. A point with * is interpolated, which is least sure for the lowest branches, and can make a real mode imaginary. At ζ = 0 the longitudinal modes have their shift for that direction.", "Wavevectors q are in the reciprocal axes of the conventional cell.", "The values leave out spin–orbit coupling.", "The remaining notes are on the crystal's structure and ground state.", "In a wide-gap oxide of Ti, V, Nb, Ta, Mo or W, the gap in r²SCAN is typically 0 to 15% below the measured edge of absorption, by our tests."], "structure": {"origin_choice": 2, "cell": {"a": 8.028, "c": 7.179}, "sites": [["Ba", "4a", 0, 0.75, 0.125], ["W", "4b", 0, 0.25, 0.375], ["O", "16h", 0, 0.0748, 0.2231]], "relaxed_in": "r²SCAN", "starting_structure": "a calculated one from the Materials Project"}, "values": {"has_imaginary_modes": false, "highest_frequency_cm-1": 957, "optical_frequencies_at_gamma_cm-1": [56, 56, 57, 72, 99, 99, 104, 104, 113, 127, 140, 144, 144, 170, 170, 275, 275, 288, 319, 319, 324, 326, 334, 360, 372, 823, 828, 828, 831, 836, 836, 954, 957], "frequencies_at_zone_boundary_cm-1": {"q = (0, 0, 1)": [15, 15, 55, 55, 69, 69, 96, 96, 101, 101, 111, 111, 134, 134, 161, 161, 162, 162, 278, 278, 301, 301, 311, 311, 350, 350, 356, 356, 822, 822, 846, 846, 867, 867, 954, 954], "q = (1/2, 0, 1/2)": [36, 46, 67, 69, 78, 80, 85, 91, 104, 104, 116, 118, 127, 137, 148, 153, 162, 178, 280, 289, 294, 305, 312, 312, 338, 340, 351, 375, 820, 827, 830, 837, 847, 906, 954, 956], "q = (1/2, 1/2, 0)": [42, 42, 70, 70, 78, 78, 89, 89, 102, 102, 112, 112, 137, 137, 152, 152, 156, 156, 288, 288, 298, 298, 309, 309, 349, 349, 357, 357, 827, 827, 832, 832, 882, 882, 954, 954]}, "dispersion_cm-1": {"(ζ, 0, 0)": {"ζ = 0": [0, 0, 0, 56, 56, 57, 72, 99, 99, 104, 113, 126, 127, 140, 144, 144, 170, 183, 275, 288, 288, 319, 319, 324, 326, 334, 360, 372, 823, 828, 831, 836, 836, 906, 954, 957], "ζ = 1/2*": [9, 39, 50, 65, 70, 80, 81, 97, 101, 101, 111, 113, 135, 138, 148, 151, 161, 167, 277, 294, 294, 300, 311, 319, 339, 344, 358, 365, 826, 827, 829, 842, 853, 896, 953, 955], "ζ = 1": [15, 15, 55, 55, 69, 69, 96, 96, 101, 101, 111, 111, 134, 134, 161, 161, 162, 162, 278, 278, 301, 301, 311, 311, 350, 350, 356, 356, 822, 822, 846, 846, 867, 867, 954, 954]}, "(ζ, ζ, 0)": {"ζ = 0": [0, 0, 0, 56, 56, 57, 72, 99, 99, 104, 113, 126, 127, 140, 144, 144, 170, 183, 275, 288, 288, 319, 319, 324, 326, 334, 360, 372, 823, 828, 831, 836, 836, 906, 954, 957], "ζ = 1/4*": [29, 30, 46, 61, 68, 70, 72, 99, 101, 104, 110, 122, 130, 140, 144, 144, 165, 175, 277, 289, 296, 305, 312, 321, 336, 341, 357, 369, 823, 831, 831, 834, 852, 901, 954, 956], "ζ = 1/2": [42, 42, 70, 70, 78, 78, 89, 89, 102, 102, 112, 112, 137, 137, 152, 152, 156, 156, 288, 288, 298, 298, 309, 309, 349, 349, 357, 357, 827, 827, 832, 832, 882, 882, 954, 954]}, "(0, 0, ζ)": {"ζ = 0": [0, 0, 0, 56, 56, 57, 72, 99, 99, 104, 104, 113, 127, 144, 144, 170, 170, 189, 275, 275, 288, 319, 319, 326, 334, 343, 360, 372, 823, 828, 828, 836, 836, 913, 954, 957], "ζ = 1/2*": [34, 34, 43, 43, 75, 75, 75, 92, 93, 118, 118, 121, 122, 149, 150, 150, 177, 177, 279, 279, 292, 311, 311, 316, 328, 345, 352, 380, 824, 828, 828, 836, 836, 905, 955, 957], "ζ = 1": [15, 15, 55, 55, 69, 69, 96, 96, 101, 101, 111, 111, 134, 134, 161, 161, 162, 162, 278, 278, 301, 301, 311, 311, 350, 350, 356, 356, 822, 822, 846, 846, 867, 867, 954, 954]}}, "density_of_states": {"bin_width_cm-1": 50, "percent_of_modes": [4, 19, 17, 9, 0, 8, 14, 5, 0, 0, 0, 0, 0, 0, 0, 0, 12, 3, 1, 6]}, "mean_frequency_cm-1": 335, "mean_frequency_by_element_cm-1": {"Ba": 104, "W": 193, "O": 427}, "debye_temperature_of_the_mean_frequency_K": 642, "widest_gap_cm-1": 438, "branch_groups": [{"branches": 18, "range_cm-1": [0, 189], "kinetic_energy_percent": {"O": 41, "Ba": 33, "W": 26}}, {"branches": 10, "range_cm-1": [275, 381], "kinetic_energy_percent": {"O": 93}}, {"branches": 6, "range_cm-1": [819, 913], "kinetic_energy_percent": {"O": 88, "W": 11}}, {"branches": 2, "range_cm-1": [952, 957], "kinetic_energy_percent": {"O": 100}}], "zero_point_energy_meV_per_atom": 62.2, "vibrational_free_energy_meV_per_atom": {"50 K": 62, "100 K": 58, "200 K": 42, "298 K": 17, "600 K": -94, "1000 K": -297}, "vibrational_entropy_J_per_K_mol_atoms": {"50 K": 4.0, "100 K": 10.3, "200 K": 20.3, "298 K": 27.5, "600 K": 42.4, "1000 K": 54.4}, "isochoric_heat_capacity_J_per_K_mol_atoms": {"50 K": 6.5, "100 K": 11.8, "200 K": 16.8, "298 K": 19.4, "600 K": 22.9, "1000 K": 24.1}, "isochoric_specific_heat_at_298_K_J_per_g_K": 0.302, "mean_on_site_force_constant_N_per_m": {"Ba": 102, "W": 1076, "O": 263}, "rms_displacement_along_one_axis_at_298_K_Å": {"Ba": 0.116, "W": 0.113, "O": 0.152}, "rms_displacement_along_one_axis_at_0_K_Å": {"Ba": 0.038, "W": 0.035, "O": 0.07}, "rms_displacement_by_axis_at_298_K_Å": {"Ba": {"c": 0.086, "perpendicular to c": 0.129}, "W": {"c": 0.084, "perpendicular to c": 0.126}, "O": {"c": 0.124, "perpendicular to c": 0.164}}}, "measured": ["Measured on BaWO4 (I41/a): heat capacity 133.8 J/(mol K), or 22.3 J/(K·mol of atoms) (298 K).", "Measured on BaWO4 (I41/a): heat capacity 133.8 J/(mol K) (298 K).", "Measured on BaWO4 (I41/a): heat capacity 22.3 J/(K·mol of atoms) (298 K).", "Measured on BaWO4 (scheelite, I41/a): highest zone-centre phonon 926 cm⁻¹ (single crystal, 300 K, Raman scattering).", "Measured on BaWO4 (I41/a): highest zone-centre phonon 925 cm⁻¹ (spontaneous Raman).", "Measured on BaWO4 (tetragonal, I41/a): standard entropy 152 J/(mol K).", "Measured on BaWO4 (I41/a): standard entropy 154.1 J/(mol K) (298 K).", "Measured on BaWO4 (tetragonal, I41/a): standard entropy 152 J/(mol K), or 25.3 J/(K·mol of atoms)."], "ground_state": {"method": "r²SCAN", "program": "dft", "energy_above_hull_meV_per_atom": 42, "magnetic_order": "none"}, "notes_on_the_results": {"notes": ["The optical frequencies at Γ are without the shift of the longitudinal modes, which takes none above the highest.", "The zone's boundary is listed only where a wave doubles the cell. The softest mode there has 46% of its kinetic energy on W, 40% on Ba and 15% on O, and moves the atoms mostly perpendicular to c.", "The remaining notes are on the crystal's structure and ground state.", "The crystal lies 42 meV per atom above another structure of this formula, one from the Materials Project in space group I4_1/a."]}, "run_times": {"this_property": ["r²SCAN single point, 9 runs (12 atoms, 4×4×4 k-mesh): 11 to 19 s each on 4 vCPUs (AMD EPYC), summing to 2.5 min.", "r²SCAN single point, 19 runs (24 atoms, 32 k-points): 9 to 15 s each on 16 vCPUs (AMD EPYC), summing to 3.8 min.", "r²SCAN DFPT permittivity and Born charges with their ground state (12 atoms, 45 k-points, further k-points of its own for the field's response): 7 s on 16 vCPUs (AMD EPYC).", "phonopy, phonon spectrum and thermal properties from given force constants (12 atoms): 3 s on 4 vCPUs (AMD EPYC).", "phonopy, phonon density of states from given force constants (12 atoms): 3 s on 4 vCPUs (AMD EPYC).", "phonopy, phonon dispersion from given force constants (12 atoms): 2 s on 4 vCPUs (AMD EPYC).", "Together these used 73 vCPU-minutes."]}}